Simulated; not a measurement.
{"formula": "Cu3SeI", "space_group": "P1", "property": "band gap", "method": {"name": "HSE06, without phonons or spin–orbit coupling, but for the values that name the coupling", "program": "dft", "known_error": "In our tests on 80 compounds of Cu or Ag, HSE06 missed the measured gap by 0.35 eV on average, and was usually too narrow."}, "notes": ["The change that spin–orbit coupling makes to the gap is from HSE06 made self-consistent with it.", "The remaining notes are on the crystal's structure and ground state.", "r²SCAN binds monovalent Cu in halides too weakly against divalent Cu and the metal, by 0.3 to 0.5 eV for each Cu atom in our tests against measurement. So it makes the real CuCl, CuBr and CuI unstable, and halides with less Cu too stable."], "values": {"band_gap_eV": 1.28, "gap_type": "direct", "valence_top_at": "Γ", "conduction_bottom_at": "Γ", "least_direct_gap_eV": 1.28, "band_gap_with_spin_orbit_eV": 1.27, "least_direct_gap_with_spin_orbit_eV": 1.27}, "structure": {"cell": {"a": 3.937, "b": 4.201, "c": 6.998, "alpha": 87.69, "beta": 88.51, "gamma": 62.25}, "sites": [["Cu", "1a", 0, 0, 0], ["Cu", "1a", 0.3026, 0.3734, 0.1124], ["Cu", "1a", 0.6917, 0.6291, 0.8557], ["Se", "1a", 0.6072, 0.748, 0.1908], ["I", "1a", 0.9034, 0.0806, 0.6376]], "relaxed_in": "r²SCAN+rVV10", "starting_structure": "a calculated one from the Alexandria database"}, "ground_state": {"method": "r²SCAN+rVV10", "program": "dft", "energy_above_hull_meV_per_atom": 48, "band_gap_eV": 0.57, "band_gap_with_spin_orbit_eV": 0.57, "magnetic_order": "none"}, "run_times": {"this_property": ["HSE06 single point with band energies (5 atoms, 168 k-points, bands at 3 k-points): 26 s on 16 vCPUs (Intel Xeon).", "HSE06 single point (5 atoms, 32 k-points): 16 s on 16 vCPUs (Intel Xeon).", "HSE06+SOC single point (5 atoms, 32 k-points): 57 s on 16 vCPUs (Intel Xeon).", "Together these used 26 vCPU-minutes."]}}